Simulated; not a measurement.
{"formula": "Mg14ZnCrO16", "space_group": "Pmmm", "property": "band gap", "method": {"name": "HSE06, without phonons or spin–orbit coupling", "program": "dft", "known_error": "In our tests on 44 magnetic insulators of 3d metals, HSE06 missed the measured gap, mostly an edge of absorption, by 0.7 eV on average, and was usually too wide."}, "notes": ["Whether the gap is direct is left open, since the calculated cell is nearly 16 copies of a smaller one, whose bands it folds together.", "The remaining notes are on the crystal's structure and ground state.", "r²SCAN+U can choose the wrong magnetic order, or give one to a crystal that really has none.", "With a U, an order of the d orbitals can distort a crystal far more than it really does."], "caution": "The crystal's structure or ground state is in some doubt; see the notes after the results.", "values": {"band_gap_eV": 2.19, "gap_type": null, "least_direct_gap_eV": null, "sizes_of_the_largest_moments_within_atomic_spheres_μB": {"Cr": 3.16}}, "structure": {"cell": {"a": 4.213, "b": 8.375, "c": 8.544}, "sites": [["Mg", "1a", 0, 0, 0], ["Mg", "1g", 0, 0.5, 0.5], ["Mg", "2o", 0.5, 0.2498, 0], ["Mg", "2p", 0.5, 0.2496, 0.5], ["Mg", "2s", 0.5, 0, 0.2499], ["Mg", "2t", 0.5, 0.5, 0.2538], ["Mg", "4u", 0, 0.2507, 0.2522], ["Zn", "1c", 0, 0, 0.5], ["Cr", "1e", 0, 0.5, 0], ["O", "1b", 0.5, 0, 0], ["O", "1d", 0.5, 0, 0.5], ["O", "1f", 0.5, 0.5, 0], ["O", "1h", 0.5, 0.5, 0.5], ["O", "2m", 0, 0.2517, 0], ["O", "2n", 0, 0.249, 0.5], ["O", "2q", 0, 0, 0.2444], ["O", "2r", 0, 0.5, 0.2642], ["O", "4v", 0.5, 0.2498, 0.2497]], "relaxed_in": "r²SCAN+U (U = 1 eV on Cr)", "starting_structure": "a calculated one from the Materials Project"}, "ground_state": {"method": "r²SCAN+U", "program": "dft", "energy_above_hull_meV_per_atom": 54, "band_gap_eV": 0.85, "magnetic_order": "ferromagnetic", "kind_of_order_is_decided_in_this_method": false}, "notes_on_the_results": {"notes": ["The remaining notes are on the crystal's structure and ground state.", "The crystal's relaxation began in space group P4/mmm with 32 atoms in the primitive cell, and didn't keep that symmetry.", "The magnetic order is undecided, since the lowest states are too close to rank with confidence."]}, "run_times": {"this_property": ["HSE06 single point with band energies (32 atoms, 45 k-points, bands at 8 k-points, spin-polarised): 57 s on 16 vCPUs (AMD EPYC)."]}}